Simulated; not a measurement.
{"formula": "Ba2AgAu4Sb3", "space_group": "P-4m2", "property": "surface energy and work function", "of": {"face": "(1 0 0)", "terminations": ["BaAgAu2Sb, with BaAu2Sb2 at 2.41 Å beneath it as cut", "BaAu2Sb2, with BaAgAu2Sb at 2.41 Å beneath it as cut"]}, "method": {"name": "r²SCAN+rVV10 on a slab", "program": "dft", "known_error": "In our r²SCAN tests, work functions were 0.2 eV too low on average and up to 0.7 (37 faces of 16 crystals), and five elements' mean surface energies within 21% of measurement; compounds' are untested."}, "notes": ["The surface stress is rough: in our test on one face of a metal, it went from 0.8 to 1.9 N/m with the mesh and the thickness.", "The slab's two sides differ, so its energy and stress are their means, and any pair of numbers is in the order of the terminations.", "The slab is bare and stoichiometric. A learned potential (PET-OMat) chose its cut and starting positions, from which r²SCAN+rVV10 relaxed it, with its middle held. A reconstruction may have been missed, and no other thickness was tried.", "The values leave out spin–orbit coupling."], "caution": "Some of these results are doubtful; see the notes after them.", "structure": {"cell": {"a": 4.818, "c": 11.008}, "sites": [["Ba", "2g", 0, 0.5, 0.2547], ["Ag", "1a", 0, 0, 0], ["Au", "1c", 0.5, 0.5, 0.5], ["Au", "1d", 0, 0, 0.5], ["Au", "2g", 0, 0.5, 0.8758], ["Sb", "1b", 0.5, 0.5, 0], ["Sb", "2g", 0, 0.5, 0.6305]], "relaxed_in": "r²SCAN+rVV10", "starting_structure": "a calculated one from the Alexandria database", "slab": {"atoms": 30, "thickness_A": 14.5, "surface_cell": {"a": 4.82, "b": 11.01, "gamma": 90.0}}}, "values": {"mean_surface_energy_J_per_m2": 0.8, "work_function_eV": [3.69, 3.96], "mean_tensile_surface_stress_averaged_over_directions_N_per_m": 1.5, "outer_atoms_move_out_from_slab_middle_A": [{"Ba": -0.02, "Ag": 0.03, "Au": {"least": -0.41, "greatest": -0.1}, "Sb": 0.81}, {"Ba": -0.08, "Au": -0.11, "Sb": {"least": 0.05, "greatest": 0.2}}]}, "ground_state": {"method": "r²SCAN+rVV10", "program": "dft", "energy_above_hull_meV_per_atom": 34, "magnetic_order": "none"}, "notes_on_the_results": {"notes": ["Relaxing moves Au atoms by up to 1.0 Å, so the values are of a face that has rearranged, and may no longer end as it was cut.", "The cut breaks 11.3 Ba–Au (3.62 to 3.70 Å), 9.4 Ba–Sb (3.63 to 3.70 Å), 5.7 Au–Sb (2.77 to 2.80 Å), 1.9 Ag–Au (2.77 Å) and 1.9 Ba–Ag (3.70 Å) bonds per nm², besides 3.8 Ag–Sb (3.41 Å) and 3.8 Au–Au (3.41 Å) contacts, for the two new faces together."]}, "run_times": {"this_property": ["The learned potential PET-OMat, first guess at the structure, which DFT may not use (10 atoms): 8 s on 4 vCPUs (AMD EPYC).", "The learned potential PET-OMat, screening and relaxations of candidate slabs, 3 runs (at most 112 atoms): from 49 s (1 face) to 4.5 min (13 faces) on 16 vCPUs, summing to 7.3 min.", "r²SCAN+rVV10 relaxation in a fixed cell, 3 runs (cell with vacuum): from 1.9 min (20 atoms, 36 k-points, 4 steps) to 3.4 min (30 atoms, 32 k-points, 9 steps) on 16 vCPUs (Intel Xeon), summing to 8.6 min.", "r²SCAN+rVV10 single point, 6 runs: from 39 s (10 atoms, 840 k-points) to 3.1 min (40 atoms, 40 k-points, cell with vacuum) on 16 vCPUs (Intel Xeon), summing to 9.4 min.", "Together these used 6.7 vCPU-hours.", "These runs were for 3 cuts of its faces together."]}}